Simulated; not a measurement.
{"formula": "Li5InSe4", "space_group": "Pmmn", "property": "Bader charges", "method": {"name": "r²SCAN, with Bader's analysis of the density", "program": "our DFT code", "known_error": "In our tests on over 100 crystals, our DFT code's and VASP's mean charges of an element differed by 0.01 e in the median, and by about 0.3 e at most, in perchlorates, where our DFT code's match a calculation with all the electrons."}, "notes": ["Sites are numbered by element in the order of the structure's list, and are given only where an element's atoms differ by 0.05 e or more.", "A Bader charge is not an oxidation state: in a salt it's usually smaller, and in an alloy it also counts how the atoms share the space.", "Our own script averages the atoms' charges, and gives any maximum of the density on a bond between two like atoms of a non-metal or metalloid to those atoms.", "The remaining notes are on the crystal's structure and ground state.", "The gap in r²SCAN is typically 20 to 30% too narrow, by our tests."], "values": {"mean_charges_e": {"Li": 0.89, "In": 1.13, "Se": -1.39}, "charges_of_unlike_sites_e": {"Se1": -1.42, "Se2": -1.36}, "mean_basin_volumes_Å3": {"Li": 4.0, "In": 20.6, "Se": 45.4}}, "structure": {"origin_choice": 2, "cell": {"a": 8.377, "b": 8.601, "c": 6.16}, "sites": [["Li", "2a", 0.25, 0.25, 0.213], ["Li", "8g", 0.0113, 0.5359, 0.2495], ["In", "2b", 0.25, 0.75, 0.7592], ["Se", "4e", 0.25, 0.0028, 0.9865], ["Se", "4f", 0.0106, 0.25, 0.4618]], "relaxed_in": "r²SCAN", "starting_structure": "a calculated one from the Alexandria database"}, "ground_state": {"method": "r²SCAN", "program": "our DFT code", "energy_above_hull_meV_per_atom": 29, "magnetic_order": "none"}, "run_times": {"this_property": ["Our DFT code, r²SCAN single point with Bader charges (20 atoms, 90 k-points): 38 s on 4 vCPUs (Intel Xeon)."]}}